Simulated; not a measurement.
{"formula": "RbSb3Se5", "space_group": "P2_1/c", "property": "Mössbauer parameters", "of": {"nucleus": "121Sb"}, "method": {"name": "r²SCAN+rVV10", "program": "dft", "known_error": "In our tests its isomer shifts missed 16 measured ones by 0.5 mm/s on average, and its quadrupole couplings missed 83 measured ones of various elements, three of them Sb's, by 10% in the median."}, "notes": ["The parameters are for atoms at rest. Velocities are for the γ ray of 37.13 keV. The coupling is eQVzz, for the ground level's tabulated quadrupole moment Q of −543 mb (Stone, IAEA, INDC(NDS)-0833, 2021). A site's number counts its element's sites in the structure's order.", "The isomer shift is against InSb, from the density at the nucleus by a straight line that is fitted to the measured shifts of 16 sites. In our tests that line put InSb itself at +0.47 mm/s, and not at zero. How well it ranks similar crystals hasn't been tested.", "Spin–orbit coupling is left out, which can move the gradients at and beside Sb. In our tests it moved some heavy elements' by next to nothing, and Bi's in Bi₂Se₃ by over half.", "The remaining notes are on the crystal's structure and ground state.", "The gap in r²SCAN+rVV10 is typically 20 to 30% too narrow, by our tests."], "structure": {"cell": {"a": 8.76, "b": 12.968, "c": 12.227, "beta": 128.83}, "sites": [["Rb", "4e", 0.1807, 0.2488, 0.2977], ["Sb", "4e", 0.2386, 0.5982, 0.1212], ["Sb", "4e", 0.3135, 0.5394, 0.8201], ["Sb", "4e", 0.3616, 0.558, 0.5402], ["Se", "4e", 0.0962, 0.5145, 0.2821], ["Se", "4e", 0.1323, 0.6397, 0.5861], ["Se", "4e", 0.3217, 0.0898, 0.5992], ["Se", "4e", 0.3201, 0.6903, 0.9607], ["Se", "4e", 0.4039, 0.1286, 0.1456]], "relaxed_in": "r²SCAN+rVV10", "starting_structure": "a measured one from the Crystallography Open Database"}, "values": {"sites": {"Sb1": {"isomer_shift_mm_per_s": -5.13, "quadrupole_coupling_mm_per_s": 8.37, "Vzz_1e21_V_per_m2": -19.1, "asymmetry": 0.4, "Vzz_axis": "at 47° to its shortest bond (to Se)"}, "Sb2": {"isomer_shift_mm_per_s": -4.81, "quadrupole_coupling_mm_per_s": 8.36, "Vzz_1e21_V_per_m2": -19.1, "asymmetry": 0.37, "Vzz_axis": "at 47° to its shortest bond (to Se)"}, "Sb3": {"isomer_shift_mm_per_s": -4.17, "quadrupole_coupling_mm_per_s": 9.86, "Vzz_1e21_V_per_m2": -22.5, "asymmetry": 0.36, "Vzz_axis": "at 47° to its shortest bond (to Se)"}}, "mean_isomer_shift_mm_per_s": -4.7}, "ground_state": {"method": "r²SCAN+rVV10", "program": "dft", "energy_above_hull_meV_per_atom": 0, "magnetic_order": "none"}, "notes_on_the_results": {"notes": ["By Löwdin's projections, Sb1's valence shell holds 1.85 s and 2.55 p electrons, of which the p orbital along the axis of Vzz holds 0.97 electrons, and the two across it 0.79 each on average; Sb2's valence shell holds 1.83 s and 2.57 p electrons, of which the p orbital along the axis of Vzz holds 0.98 electrons, and the two across it 0.80 each on average; Sb3's valence shell holds 1.81 s and 2.62 p electrons, of which the p orbital along the axis of Vzz holds 1.02 electrons, and the two across it 0.80 each on average. These counts move charge from anions to cations, so they compare only between sites with like neighbours, and to about 0.03 electron. In our tests such counts followed large changes of a gradient, but not always those of about 10%. In a few test crystals an s electron was worth about −19 mm/s of shift, and a p electron +1."]}, "run_times": {"this_property": ["r²SCAN+rVV10 single point with electric field gradients (36 atoms, 36 k-points): 39 s on 16 vCPUs (Intel Xeon).", "r²SCAN+rVV10 single point (36 atoms, 36 k-points): 86 s on 16 vCPUs (Intel Xeon).", "Together these used 33 vCPU-minutes."]}}